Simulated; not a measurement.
{"formula": "SrTiO3", "space_group": "Pm-3m", "property": "point defect", "of": {"defect": "Sr on Ti's site"}, "method": {"name": "HSE06 supercell at one k-point, with the atoms held where r²SCAN left them after a search in PBEsol, and corrected for its size", "program": "VASP 6.6.1, with our DFT code for the band gap and the permittivities, and pydefect 0.10.1 for the correction", "known_error": "This sort of defect wasn't checked systematically, but donors' levels deeper than 0.1 eV were 0.3 eV from measured ones on average, and anion vacancies' 0.5 eV; it binds localised holes less deeply than our study in r²SCAN, by up to 2 eV in the widest gaps."}, "notes": ["This Sr has no valence electron left to give once the defect's charge is −2, so at 0 the further holes are on the host's atoms, some of which may have formed a new bond. Only the nearest neighbours are listed, so longer bonds may be left out.", "In such a compound of Ti, HSE06's gap may be too wide as well as too narrow, and the levels' depths err with it.", "The remaining notes are on the crystal's structure and ground state.", "The gap in r²SCAN is typically 20 to 30% too narrow, by our tests."], "caution": "Some of these results are doubtful; see the notes after them.", "values": {"host_band_gap_eV": 3.34, "stable_charges": [0, -1, -2], "further_charges_may_be_stable": true, "transition_levels": [{"charges": "0/-1", "above_valence_band_eV": null, "below_conduction_band_eV": null}, {"charges": "-1/-2", "above_valence_band_eV": 0.63, "below_conduction_band_eV": 2.71}]}, "structure": {"cell": {"a": 3.907}, "sites": [["Sr", "1a", 0, 0, 0], ["Ti", "1b", 0.5, 0.5, 0.5], ["O", "3c", 0, 0.5, 0.5]], "relaxed_in": "r²SCAN", "starting_structure": "a measured one from the Crystallography Open Database"}, "ground_state": {"method": "r²SCAN", "program": "our DFT code", "energy_above_hull_meV_per_atom": 0, "magnetic_order": "none"}, "notes_on_the_results": {"notes": ["By its imaginary polar vibration the perfect crystal would distort at 0 K, and these numbers are for the undistorted form.", "Charges from 0 to −2 were calculated, in a supercell of 60 atoms whose images lie 9.6 Å apart. There, at one k-point, VASP relaxed eight defect structures with PBEsol, and then, with r²SCAN, the best at each charge that the defect held. A relaxation stops, often at its first step in the second functional, once it is predicted to gain under 4 meV more in the first or 8 meV in the second, and that gain is counted. One that runs out of steps may have up to 50 meV left. The size correction (after Kumagai and Oba) uses a static permittivity taken as over 200. In our DFT code's perturbation theory with r²SCAN a polar vibration is imaginary, at 87i cm⁻¹, so the crystal has no static permittivity of its own, and that vibration is taken as real and very soft.", "VASP then ran HSE06 on four of the defect's structures and on the perfect cell, with the atoms held. Those are the states that were stable in r²SCAN or might become so, and the hybrid hasn't tested any other charge. The valence-band top is the perfect cell's highest level, moved by r²SCAN's step from its k-point to the true top, and the gap of 3.3 eV is HSE06's by our DFT code.", "A carrier that is widely spread in r²SCAN isn't shown to be localised in the hybrid. In so small a cell its exchange with itself and the size correction then make its level too deep, so that isn't settled. In our tests such acceptors came out 0.15 to 0.35 eV deeper than measured.", "As the Fermi level rises through the gap, the defect's charge goes from 0 to −1, then −2. (0/−1) isn't settled, and came out 0.09 eV above the valence-band top and 3.25 eV below the conduction-band bottom. (−1/−2) lies 0.63 eV above the valence-band top and 2.71 eV below the conduction-band bottom. No positive state was found to be stable in the gap.", "Counting from the valence-band top, the study from r²SCAN's energies, in the same gap, has (0/−1) not settled; (−1/−2) at 0.68 eV.", "At a charge of −2, it has 6 O at 2.23 to 2.26 Å, where Ti had 6 O at 1.95 Å. At a charge of −1, with one unpaired electron and 84% of the atoms' spin on two O, it has 6 O at 2.22 to 2.31 Å, where Ti had 6 O at 1.95 Å, and one O atom has moved 0.9 Å off its site. At a charge of 0, it has 6 O at 2.20 to 2.36 Å, where Ti had 6 O at 1.95 Å, and lies 0.4 Å off the site, and one O atom has moved 1.6 Å off its site.", "At a charge of 0, HSE06 leaves a force of 1.0 eV/Å, net of any in the perfect cell, on an atom, so that state might gain up to some tenths of an eV by relaxing. The study in r²SCAN traps a hole 0.68 eV from the valence-band top, at a charge of −1. Methods can differ by half an eV or more on such a carrier, even on one structure.", "No run was made at a positive charge, since the search stops where PBEsol shows no level of the defect's own for more holes, so such a state isn't ruled out.", "The perfect crystal gains by a distortion that a defect or a carrier set off in another calculation, so it is probably unstable at 0 K, and these numbers are for the undistorted form."]}, "run_times": {"this_property": ["Our DFT code, r²SCAN single point (5 atoms, 128 k-points): 1 s on 4 vCPUs (AMD EPYC).", "Our DFT code, HSE06 single point (5 atoms, 128 k-points): 13 s on 16 vCPUs (AMD EPYC).", "Our DFT code, r²SCAN single point with band energies (5 atoms, 500 k-points, bands at 4 k-points): 2 s on 4 vCPUs (AMD EPYC).", "Our DFT code, r²SCAN DFPT Γ-point phonons, permittivity and Born charges with their ground state (5 atoms, 256 k-points, 256-point k-mesh for the field's response in a reduced basis): 59 s on 4 vCPUs (Intel Xeon).", "pydefect, finite-size charge corrections, 18 runs: 2 to 3 s each on 4 vCPUs (AMD EPYC), summing to 41 s.", "Its runs, timed or not, include those on the perfect crystal, and the semilocal search for the defect's structures."]}}